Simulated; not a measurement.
{"formula": "CaSc2Ru", "space_group": "P4/mmm", "property": "optical response and colour of a metal", "method": {"name": "r²SCAN", "program": "dft", "known_error": "In our tests on 21 metals, its reflectance near 633 nm missed the measured one by 4 percentage points in the median, but by 19 to 28 in copper, TiN and AuAl₂, and in an earlier test by 38 in VN."}, "notes": ["The spectrum is that of independent particles, without local fields or spin–orbit coupling. The free electrons' damping isn't calculated, but taken as 0.1 eV. The transitions between bands are smeared by 0.1 eV, and their lifetimes, which would smooth peaks and dips, are left out.", "A reflectance is a flat surface's at normal incidence, and the colour is that of its mirror reflection in daylight. They and ε are means over polarisations. The film is free-standing and has that mean ε, and the sunlight is AM1.5G. The sphere is far smaller than the wavelength, and a value for a range is a mean over photon energy.", "The lowest plasmon is taken as the first energy at which ε₁ rises through zero with an ε₂ under 2, or under 5 if that zero is sharp. The strongest peak of energy loss can lie far higher. Over 8 eV ε₁ often grazes zero, so the plasmon can be many eV wide, and another zero could have counted. Its energy hasn't been tested against measurement."], "structure": {"cell": {"a": 3.265, "c": 9.037}, "sites": [["Ca", "1a", 0, 0, 0], ["Sc", "2h", 0.5, 0.5, 0.3331], ["Ru", "1b", 0, 0, 0.5]], "relaxed_in": "r²SCAN", "starting_structure": "a calculated one from the Alexandria database"}, "values": {"unscreened_plasma_energy_of_free_electrons_eV": 3.32, "least_unscreened_plasma_energy_over_polarisations_eV": 2.83, "polarisation_of_plasmon_and_onset": "along c", "lowest_plasmon_eV": 11.85, "interband_onset_eV": null, "reflectance_percent": {"450 nm": 40, "550 nm": 44, "633 nm": 48, "650 nm": 50}, "permittivity_at_633_nm": {"ε1": -0.62, "ε2": 13}, "interband_ε2": {"0.5 eV": 35, "0.75 eV": 16, "1 eV": 25, "1.25 eV": 19, "1.5 eV": 17, "2 eV": 13, "3 eV": 9.9, "5 eV": 6.3}, "plasmonic_quality_−ε1/ε2_at_633_nm": 0.05, "colour_CIELAB": {"L*": 73, "a*": 2, "b*": 5, "C*": 6}, "sunlight_absorbed_by_an_opaque_piece_percent": 48, "daylight_through_a_10_nm_film_percent": 36, "width_of_hyperbolic_range_eV": 0.0, "absorption_of_a_small_sphere_in_water_um2_per_um3": {"400 to 700 nm": 21, "700 to 1350 nm": 7.3}, "mean_interband_ε2_from_800_to_2500_nm": 20}, "ground_state": {"method": "r²SCAN", "program": "dft", "energy_above_hull_meV_per_atom": 84, "magnetic_order": "none"}, "notes_on_the_results": {"notes": ["The free electrons' plasma energy is 3.32 eV (2.8 across c and 4.1 along c). The plasmon is given for light polarised along c, where the crystal conducts best. That polarisation's ε₁ first rises through zero at 2.37 eV, but with an ε₂ of 7.6 that is too damped to count as a plasmon. The lowest zero that is sharp, or has little loss, is the plasmon at 11.85 eV.", "Up to 8 eV, the mean ε₂ of the transitions between bands has local peaks of 26 at 1.0 eV, 14 at 4.2 eV and 2.4 at 7.4 eV. For light polarised along c, the ε₂ of the transitions between bands is already over 1 at 0.3 eV, the lowest energy that is looked at, so no onset is given. A clear window, in which it stays under 1 just above the plasmon, is looked for only where the plasmon lies under 5 eV.", "At 633 nm, by axis, ε is 0.31 + 15i across c and −2.5 + 8.7i along c. Depending on the polarisation, it reflects 49% across c and 47% along c, a contrast of 2 points.", "The absorption of a small sphere of it in water has no strong, clear peak between 0.5 and 5 eV, but rises to 82 μm² per μm³ by 5 eV. The sphere's plasmon needs ε₁ near −3.5 and a small ε₂.", "From 0.72 eV to 2.37 eV, ε₁ is negative for one polarisation and positive for another, and that is the widest of several such stretches. But to count as hyperbolic it has to be larger in size than ε₂ in both, and no such range is 0.05 eV wide. Within that stretch it comes nearest at 0.88 eV, where ε is 14 + 20i across c and −26 + 15i along c."]}, "run_times": {"this_property": ["r²SCAN single point with independent-particle optics (4 atoms, 588 k-points, 147-point k-mesh for the optics, 73 bands, k·p interpolation between the k-points): 16 s on 4 vCPUs (AMD EPYC)."]}}